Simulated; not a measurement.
{"formula": "CaNiGa", "space_group": "P4/nmm", "property": "relaxed structure and formation energy", "method": {"name": "r²SCAN", "program": "dft", "known_error": "On alloys and other crystals with few anions or none in our tests, it missed measured formation enthalpies by 0.05 eV per atom and volumes by 1.5% on average. Its competing phases and elements may have used any of our builds. Put on one zero, their energies agreed within 0.13 meV per atom in nine of ten, but about one magnetic run in fifty ended in another state."}, "notes": ["A learned potential took the relaxation's first steps, and DFT finished it. No distortion of lower symmetry was looked for, except any that an order of spins or orbitals brings, so the crystal may be unstable against one.", "The hull is built from a list of measured and predicted phases of these elements, in the same method. Most of those were relaxed by a learned potential and then loosely by DFT, which in a few left the potential's cell as it was.", "In our tests the cohesive energies of 22 transition metals missed by 0.4 eV per atom on average, and a compound carries its elements' errors in proportion.", "The states at the Fermi level are averaged over about 0.1 eV.", "The formation energy is relative to fcc Ca, ferromagnetic fcc Ni and α-Ga."], "caution": "Some of these results are doubtful; see the notes after them.", "values": {"formation_energy_eV_per_atom": -0.445, "energy_above_hull_meV_per_atom": 26, "cohesive_energy_eV_per_atom": 3.64, "band_gap_eV": 0.0, "states_at_fermi_level_per_eV_per_atom": 0.72, "unenhanced_sommerfeld_coefficient_mJ_per_K2_per_mol_of_atoms": 1.7, "density_g_per_cm3": 4.7, "volume_Å3_per_atom": 19.84, "magnetic_order": "none", "list_of_orders": [{"order": "parallel spins", "energy_meV_per_magnetic_atom": -1.4}, {"order": "no moments", "energy_meV_per_magnetic_atom": 0}], "dimensions_of_bonding": 3, "is_polar": false, "nearest_neighbours_Å": {"Ni–Ga": 2.41, "Ca–Ni": 2.98}, "neighbours": {"Ca": "4 Ni at 2.98 Å, 6 Ga (4 at 3.13, 1 at 3.28 and 1 at 3.40 Å) and 4 Ca at 3.87 Å", "Ni": "4 Ga at 2.41 Å, 4 Ca at 2.98 Å and 4 Ni at 2.98 Å", "Ga": "4 Ni at 2.41 Å and 6 Ca (4 at 3.13, 1 at 3.28 and 1 at 3.40 Å)"}, "shortest_distances_of_other_pairs_Å": {"Ga–Ga": 3.79}, "lowest_mixture_of_other_formulas": [{"formula": "Ca3Ni4Ga4", "space_group": "I-43m", "share_of_atoms": 0.611, "formation_energy_eV_per_atom": -0.508, "structure_is_from": "the Materials Project"}, {"formula": "Ca3Ni2Ga2", "space_group": "Pbcm", "share_of_atoms": 0.389, "formation_energy_eV_per_atom": -0.414, "structure_is_by_analogy": true}], "energy_above_that_mixture_meV_per_atom": 26}, "structure": {"origin_choice": 2, "cell": {"a": 4.221, "c": 6.682}, "sites": [["Ca", "2c", 0.25, 0.25, 0.3158], ["Ni", "2a", 0.75, 0.25, 0], ["Ga", "2c", 0.25, 0.25, 0.8253]], "relaxed_in": "r²SCAN", "before_relaxation": {"source": "a calculated one from the Alexandria database", "space_group": "P4/nmm", "origin_choice": 2, "cell": {"a": 4.274, "c": 6.673}, "sites": [["Ca", "2c", 0.25, 0.25, 0.3168], ["Ni", "2a", 0.75, 0.25, 0], ["Ga", "2c", 0.25, 0.25, 0.8226]]}}, "notes_on_the_results": {"notes": ["Another structure of this formula, one built by analogy with a form of CaPtGa, in space group Pnma, lies 21 meV per atom above the crystal.", "The relaxed crystal is itself among the listed phases, one from Alexandria.", "This is the lowest state found from eight collinear starts. The list's distances and energies, per Ni, are from rougher runs with fewer k-points, on the structure relaxed from parallel spins. With the two compared states relaxed and with the full k-points, the lowest of them loses its moments."]}, "run_times": {"relaxation_and_ground_state": ["The learned potential PET-OMat, first guess at the structure, which DFT may not use (6 atoms): 11 s on 4 vCPUs (AMD EPYC).", "r²SCAN single point, 13 runs: from 8 s (6 atoms, 294 k-points, light settings) to 34 s (6 atoms, 720 k-points, spin-polarised) on 4 vCPUs (AMD EPYC), summing to 3.7 min.", "r²SCAN single point (12 atoms, 144 k-points, spin-polarised, light settings): 13 s on 16 vCPUs (AMD EPYC).", "r²SCAN relaxation (6 atoms, 288 k-points, 6 steps): 14 s on 4 vCPUs (AMD EPYC).", "r²SCAN single point with band energies (6 atoms, 384 k-points, bands at 186 k-points): 15 s on 4 vCPUs (AMD EPYC).", "Together these used 21 vCPU-minutes."]}}